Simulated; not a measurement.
{"material": "amorphous SiO₂/largely crystalline HfO₂ with an oxide layer of Th, at 10.9×10¹⁴ cations/cm²", "family": "thinner and thicker dipole layers between amorphous silica and largely crystalline hafnia", "design": {"dopant": "Th", "codopant": null, "share": 50, "cations": 12}, "added_cations_1e14_per_cm2": {"Th": 10.88}, "method": "Learned potentials made this structure. NEP89 quenched the two films, and PET-MAD relaxed them, and then, with every mass set to 25 u, melted the middle of the stack at 5000 K, held it at 3200 K for 4.5 ps, cooled it to 1400 K in 9 ps and then to 100 K, and relaxed it. r²SCAN at 500 eV (PAW, Γ point, dipole correction) then relaxed it for up to 12 steps, towards 0.12 eV/Å. Atoms tagged 0 stayed where the potentials put them, and those tagged 2 moved as one body. The undoped stacks' and crystalline oxides' values were calculated beforehand in the DFT code, with the same PAW files. A threshold shift is the vacuum step of a blank, which is the same stack with a layer of HfO₂, less this stack's. The blank's layer has as many cations as this one. What HSE06 adds to the blank is taken from a blank with eight. No cell was tested for whether bonds still join the silica to the hafnia.", "check_against_measurements": "At this dose the method failed its check. With La, Al and Y, mean shifts from the blank were 0.37 V off, where predicting no shift gives 0.29, though the three came out in the measured order. From the stack with no layer, which wasn't the check's zero, they were 0.20 V off. The measured values were interpolated or scaled from other doses, and the other elements and quantities are unchecked at this one. No measured shift was compared for Th.", "limits": "There is no silicon channel, gate metal or fixed charge, and the layer was put at the interface by hand. The potentials have no explicit long-range electrostatics. PET-MAD's energies favour large dipoles more than r²SCAN's do, so it probably exaggerates differences between layers. The slab's free faces can set its gap. The melt's height is fixed by an assumed volume for each oxide, which the added thickness mostly repeats.", "note": "This is one small glass. Its step scatters from glass to glass by 0.6 to 1.2 V, depending on the layer, so only the mean of many is a prediction. A state's shares are as the DFT code divides it among the atoms, and another division would give other shares.", "zero_of_the_shifts": "The blank only adds HfO₂ to HfO₂, which should shift nothing, yet its vacuum step lies 0.41 ± 0.05 V from that of the stack with no layer, for an unknown cause. So the zero of these shifts is unsure by about that much, and those from the blank were mostly more negative than the measured ones.", "threshold_shift_of_all_cells_V": {"mean": -0.515, "standard_error": 0.069, "cells": 127, "mean_from_the_stack_with_no_layer": -0.105}, "r2SCAN": {"vacuum_step_hafnia_less_silica_eV": -0.14, "slab_gap_eV": 4.232, "highest_filled_state_shares": {"O": 0.95, "Si": 0.0, "Hf": 0.04, "Th": 0.0}, "lowest_empty_state_shares": {"O": 0.64, "Si": 0.12, "Hf": 0.0, "Th": 0.24}, "threshold_shift_V": -1.533, "largest_force_left_eV_per_angstrom": 0.089, "dopants": {"Th": {"effective_coordination_number": 5.74, "oxygen_bond_angstrom": 2.34, "share_of_its_oxygens_on_Si": 0.39, "share_of_its_oxygens_on_Hf": 0.41}}, "Si_O_Si_bridges": 40, "oxygens_on_one_Si": 16, "O_O_bonds": 0}, "structure_from_the_learned_potentials": {"cell_angstrom": [10.5, 10.5, 31.0], "elements": "O O O O O Si Si O Si Si Si Si O O O O O O Si O O O Si O Si Si O Si Si O O O O O O Si O O O O Si O O O O Si Si Si O O O Si Si Si O O O O O O O Si O O O Si O O Si Si O O Hf O O O Hf Hf O O O O Hf O O Hf O O Hf O Hf O O O Hf O O O O O Hf Hf O O O O O O O Hf O O O O O O O Hf Hf Hf Hf O O O O O Hf O O Hf Hf O O Hf Hf O O Hf Hf O Hf Hf O O O Th O Th O Th O O Th O O Th O O O O O O Th O O O Th O O O O Th Th Th O O Th Th O O", "tags": "000111011101001011000011101100111010001100010100101011000010011110001111122112112121112111222211122221122222211211121122211122222212112112111221111111111111111111111111111111111111", "positions_angstrom": [[0.65, 7.372, 8.486], [7.923, 1.244, 8.715], [8.606, 9.774, 5.702], [8.774, 3.161, 16.513], [2.922, 9.157, 10.198], [7.814, 6.734, 9.868], [7.054, 9.508, 6.145], [6.569, 7.121, 10.798], [8.106, 2.82, 9.111], [6.39, 5.638, 14.608], [3.577, 5.791, 7.077], [3.069, 7.999, 11.357], [9.646, 9.429, 8.01], [1.666, 3.479, 5.15], [8.992, 7.866, 10.074], [0.365, 2.667, 7.248], [0.645, 5.165, 10.215], [2.915, 6.431, 10.863], [6.63, 6.561, 6.88], [2.725, 1.775, 6.772], [2.504, 6.864, 6.478], [7.392, 6.573, 8.325], [2.88, 2.457, 11.502], [2.152, 1.034, 11.085], [3.143, 9.679, 15.498], [6.426, 0.661, 8.452], [5.704, 0.63, 9.909], [9.772, 4.475, 10.84], [10.016, 9.482, 6.442], [9.395, 3.806, 5.377], [9.438, 3.091, 10.002], [6.8, 4.074, 14.336], [7.138, 8.765, 12.812], [0.58, 0.2, 6.259], [6.716, 1.434, 12.39], [1.262, 1.297, 7.261], [8.175, 3.65, 7.69], [7.003, 2.709, 5.451], [6.777, 3.001, 10.122], [8.502, 5.392, 10.377], [0.353, 3.848, 6.101], [1.536, 0.612, 8.69], [5.041, 6.431, 7.169], [3.487, 0.47, 14.515], [3.737, 4.37, 6.331], [6.075, 7.694, 12.25], [5.783, 1.675, 5.76], [3.136, 2.977, 5.766], [1.484, 9.767, 15.599], [4.432, 2.27, 5.033], [2.32, 2.616, 12.99], [7.929, 3.869, 6.104], [2.263, 5.204, 9.994], [1.794, 10.328, 10.068], [6.676, 9.743, 7.718], [6.801, 7.912, 5.975], [5.627, 1.62, 7.395], [6.175, 0.134, 5.318], [5.816, 6.431, 13.28], [0.434, 5.36, 6.718], [0.163, 8.031, 6.025], [10.192, 8.504, 9.199], [0.437, 9.433, 10.309], [4.518, 2.276, 11.597], [3.212, 1.686, 18.58], [0.928, 6.899, 6.931], [2.892, 5.455, 8.508], [7.207, 5.324, 5.993], [5.997, 1.836, 10.996], [3.08, 2.629, 17.232], [2.708, 3.717, 10.505], [9.685, 0.151, 17.282], [10.361, 2.604, 20.679], [1.6, 0.19, 23.954], [10.344, 8.295, 25.964], [6.859, 6.548, 22.232], [8.804, 1.826, 17.892], [3.347, 1.606, 24.438], [10.41, 9.287, 22.086], [10.317, 1.327, 22.304], [6.848, 0.237, 25.909], [5.136, 1.247, 20.331], [10.345, 6.855, 24.441], [3.351, 9.256, 22.019], [9.573, 1.94, 14.27], [8.596, 5.212, 21.815], [5.095, 7.97, 24.15], [5.009, 6.461, 20.258], [1.624, 10.357, 21.887], [3.28, 6.986, 18.495], [5.096, 9.443, 25.539], [8.607, 5.441, 23.955], [3.346, 0.237, 25.91], [8.593, 7.967, 24.153], [3.329, 2.566, 20.595], [1.553, 1.19, 20.402], [7.848, 6.26, 15.003], [6.842, 8.296, 25.967], [5.096, 2.721, 24.147], [6.848, 5.486, 25.91], [5.096, 4.192, 25.538], [1.606, 5.164, 21.882], [2.296, 6.066, 16.2], [10.349, 5.486, 25.914], [3.346, 5.488, 25.912], [3.347, 8.297, 25.965], [8.607, 0.19, 23.955], [1.598, 5.44, 23.955], [10.348, 0.235, 25.912], [10.358, 7.853, 20.574], [1.618, 3.777, 20.292], [8.596, 2.718, 24.152], [3.325, 6.591, 22.219], [5.269, 5.889, 15.757], [3.394, 4.037, 22.055], [1.596, 7.968, 24.154], [6.862, 6.546, 18.067], [3.303, 7.778, 20.458], [3.345, 6.857, 24.439], [6.844, 6.857, 24.441], [1.596, 9.442, 25.54], [8.62, 3.738, 20.263], [10.354, 4.083, 22.112], [6.892, 1.359, 22.259], [5.101, 0.194, 23.954], [10.348, 3.045, 25.962], [8.597, 9.441, 25.54], [6.844, 3.047, 25.963], [1.599, 2.718, 24.15], [1.599, 4.191, 25.539], [8.628, 10.434, 21.812], [3.348, 3.046, 25.964], [6.816, 9.373, 21.872], [5.123, 5.18, 21.842], [6.845, 1.608, 24.439], [10.368, 6.603, 22.301], [1.513, 6.492, 20.322], [8.6, 4.192, 25.539], [5.069, 10.387, 21.828], [3.362, 1.335, 22.255], [6.879, 2.573, 20.576], [10.348, 1.605, 24.438], [5.097, 5.442, 23.953], [8.818, 9.132, 20.203], [4.528, 2.454, 16.521], [6.906, 7.897, 20.057], [9.045, 8.747, 14.966], [5.439, 0.338, 17.995], [4.837, 9.177, 19.958], [5.003, 2.379, 14.268], [1.625, 9.102, 20.072], [6.976, 9.282, 17.998], [9.262, 4.335, 14.772], [10.452, 7.757, 18.358], [9.882, 5.729, 16.666], [10.213, 7.94, 13.148], [1.969, 8.11, 12.543], [6.508, 0.806, 15.382], [0.083, 2.254, 18.629], [0.528, 6.299, 14.11], [4.006, 4.269, 14.083], [1.818, 2.011, 16.402], [8.641, 7.645, 16.905], [3.521, 9.988, 17.066], [3.746, 8.311, 14.968], [2.964, 4.13, 17.808], [1.254, 0.175, 18.086], [8.643, 1.264, 20.261], [6.863, 2.042, 18.497], [6.813, 4.051, 22.001], [4.545, 8.194, 11.987], [1.111, 1.102, 14.189], [4.881, 5.534, 18.0], [3.102, 6.292, 14.292], [8.814, 6.493, 20.266], [5.063, 3.811, 20.074], [8.009, 0.171, 13.947], [1.186, 5.776, 18.006], [9.765, 4.392, 12.431], [10.266, 10.126, 13.059]]}, "structure_after_r2SCAN": {"cell_angstrom": [10.5, 10.5, 31.0], "elements": "O O O O O Si Si O Si Si Si Si O O O O O O Si O O O Si O Si Si O Si Si O O O O O O Si O O O O Si O O O O Si Si Si O O O Si Si Si O O O O O O O Si O O O Si O O Si Si O O Hf O O O Hf Hf O O O O Hf O O Hf O O Hf O Hf O O O Hf O O O O O Hf Hf O O O O O O O Hf O O O O O O O Hf Hf Hf Hf O O O O O Hf O O Hf Hf O O Hf Hf O O Hf Hf O Hf Hf O O O Th O Th O Th O O Th O O Th O O O O O O Th O O O Th O O O O Th Th Th O O Th Th O O", "tags": "000111011101001011000011101100111010001100010100101011000010011110001111122112112121112111222211122221122222211211121122211122222212112112111221111111111111111111111111111111111111", "positions_angstrom": [[0.65, 7.372, 8.486], [7.923, 1.244, 8.715], [8.606, 9.774, 5.702], [8.932, 3.314, 16.433], [2.976, 9.136, 10.019], [7.871, 6.724, 9.845], [7.054, 9.508, 6.145], [6.636, 7.141, 10.743], [8.123, 2.818, 9.103], [6.57, 5.716, 14.447], [3.577, 5.791, 7.077], [3.164, 8.053, 11.244], [9.646, 9.429, 8.01], [1.666, 3.479, 5.15], [9.049, 7.853, 10.076], [0.365, 2.667, 7.248], [0.695, 5.172, 10.188], [2.972, 6.44, 10.864], [6.63, 6.561, 6.88], [2.725, 1.775, 6.772], [2.504, 6.864, 6.478], [7.392, 6.573, 8.325], [2.928, 2.476, 11.445], [2.26, 1.002, 11.066], [3.344, 9.727, 15.278], [6.426, 0.661, 8.452], [5.717, 0.631, 9.906], [9.825, 4.455, 10.777], [10.016, 9.482, 6.442], [9.395, 3.806, 5.377], [9.488, 3.068, 9.946], [6.986, 4.157, 14.161], [7.238, 8.883, 12.666], [0.58, 0.2, 6.259], [6.786, 1.496, 12.341], [1.262, 1.297, 7.261], [8.175, 3.65, 7.69], [7.003, 2.709, 5.451], [6.793, 3.024, 10.084], [8.559, 5.366, 10.297], [0.353, 3.848, 6.101], [1.536, 0.612, 8.69], [5.041, 6.431, 7.169], [3.652, 0.535, 14.312], [3.737, 4.37, 6.331], [6.173, 7.804, 12.16], [5.783, 1.675, 5.76], [3.136, 2.977, 5.766], [1.685, 9.78, 15.409], [4.432, 2.27, 5.033], [2.297, 2.729, 12.878], [7.929, 3.869, 6.104], [2.31, 5.207, 9.998], [1.855, 10.318, 10.042], [6.676, 9.743, 7.718], [6.801, 7.912, 5.975], [5.627, 1.62, 7.395], [6.175, 0.134, 5.318], [5.935, 6.538, 13.171], [0.434, 5.36, 6.718], [0.163, 8.031, 6.025], [10.223, 8.518, 9.195], [0.49, 9.428, 10.298], [4.558, 2.298, 11.544], [3.414, 1.722, 18.326], [0.928, 6.899, 6.931], [2.892, 5.455, 8.508], [7.207, 5.324, 5.993], [6.031, 1.855, 10.966], [3.242, 2.749, 17.055], [2.762, 3.697, 10.404], [9.928, 0.267, 16.946], [10.603, 2.738, 20.433], [1.848, 0.332, 23.695], [10.592, 8.437, 25.705], [7.111, 6.694, 21.967], [9.036, 1.878, 17.701], [3.596, 1.748, 24.178], [10.662, 9.434, 21.847], [10.547, 1.472, 22.052], [7.097, 0.379, 25.65], [5.352, 1.394, 20.08], [10.594, 6.997, 24.181], [3.598, 9.384, 21.785], [9.703, 2.021, 14.206], [8.843, 5.347, 21.55], [5.344, 8.111, 23.891], [5.252, 6.591, 20.02], [1.882, 10.494, 21.646], [3.487, 7.052, 18.269], [5.345, 9.585, 25.28], [8.856, 5.583, 23.696], [3.595, 0.379, 25.651], [8.842, 8.109, 23.894], [3.555, 2.687, 20.324], [1.799, 1.326, 20.172], [8.021, 6.364, 14.818], [7.091, 8.438, 25.708], [5.344, 2.863, 23.888], [7.096, 5.628, 25.65], [5.345, 4.334, 25.278], [1.838, 5.294, 21.637], [2.492, 5.964, 15.968], [10.598, 5.628, 25.655], [3.595, 5.63, 25.653], [3.596, 8.439, 25.706], [8.856, 0.332, 23.696], [1.847, 5.582, 23.696], [10.597, 0.377, 25.653], [10.602, 8.008, 20.347], [1.821, 3.915, 20.059], [8.845, 2.86, 23.893], [3.573, 6.723, 21.973], [5.455, 5.883, 15.6], [3.636, 4.167, 21.774], [1.844, 8.11, 23.894], [7.078, 6.661, 17.896], [3.555, 7.898, 20.209], [3.593, 6.999, 24.18], [7.092, 6.999, 24.181], [1.845, 9.584, 25.28], [8.861, 3.874, 20.011], [10.583, 4.224, 21.87], [7.144, 1.51, 22.001], [5.35, 0.336, 23.695], [10.597, 3.187, 25.702], [8.845, 9.583, 25.28], [7.093, 3.189, 25.704], [1.848, 2.86, 23.891], [1.847, 4.333, 25.28], [8.87, 10.582, 21.562], [3.597, 3.188, 25.705], [7.056, 9.528, 21.626], [5.361, 5.306, 21.596], [7.094, 1.75, 24.18], [10.602, 6.748, 22.056], [1.743, 6.642, 20.106], [8.848, 4.334, 25.28], [5.299, 10.53, 21.572], [3.605, 1.476, 22.005], [7.105, 2.707, 20.319], [10.596, 1.747, 24.178], [5.346, 5.584, 23.694], [9.054, 9.272, 19.965], [4.707, 2.683, 16.356], [7.13, 8.026, 19.861], [9.168, 8.83, 14.788], [5.667, 0.468, 17.707], [5.088, 9.292, 19.723], [5.17, 2.509, 14.146], [1.888, 9.241, 19.841], [7.232, 9.408, 17.761], [9.438, 4.436, 14.674], [10.763, 7.986, 18.109], [10.082, 5.89, 16.497], [10.296, 8.02, 12.953], [2.073, 8.283, 12.4], [6.608, 0.902, 15.32], [0.326, 2.294, 18.396], [0.707, 6.368, 13.833], [4.172, 4.363, 13.759], [2.024, 2.155, 16.158], [8.836, 7.788, 16.764], [3.72, 10.046, 16.846], [3.943, 8.352, 14.762], [3.13, 4.2, 17.745], [1.473, 0.181, 17.881], [8.879, 1.398, 19.991], [7.08, 2.137, 18.263], [7.054, 4.193, 21.739], [4.643, 8.275, 11.839], [1.229, 1.139, 14.083], [5.127, 5.57, 17.817], [3.228, 6.339, 14.06], [9.078, 6.636, 19.992], [5.315, 3.947, 19.806], [8.173, 0.257, 13.889], [1.412, 5.914, 17.818], [9.819, 4.354, 12.35], [10.304, 10.231, 12.912]]}, "run_times": ["melt and quench of 2 cells with the learned potential PET-MAD, 64 runs (180 atoms): 2,198 to 5,347 s each on 4 vCPUs (AMD EPYC, Intel Xeon).", "r²SCAN relaxation, 127 runs (180 atoms): 214 to 1,680 s each on 16 vCPUs (AMD EPYC, Intel Xeon).", "HSE06 single point, 4 runs (180 atoms): 546 to 1,137 s each on 16 vCPUs (AMD EPYC, Intel Xeon)."]}